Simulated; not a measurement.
{"subject": "Segregation of S in place of Ni to the Σ9 (221)[1-10] symmetric tilt boundary of NiAl (CsCl type)", "series": ["Guests in place of Ni at the Σ9 (221)[1-10] symmetric tilt boundary of NiAl (CsCl type), in which the guest changes", "S in place of Ni at the grain boundaries of NiAl (CsCl type), in which the boundary changes"], "method": "Plane-wave PAW r²SCAN, at a cutoff of 480 eV, with no spin–orbit coupling, zero-point energy or entropy. The periodic cell has 168 sites and one guest for every 0.74 nm² of the boundary, 8.6 Å from its images. Its size is fixed, and its second boundary, whose atoms are held, is 13.9 Å away. The learned potential PET-MAD proposed forms at the boundary from 48 starts. r²SCAN relaxed 6 of those forms, mostly the likeliest to be lowest. The perfect crystal, in a cell of 128 sites, was searched likewise. Throughout, the perfect crystal included, the guest replaces one Ni atom. It may prefer another sort of site, which isn't compared here. A guest beside a vacancy wasn't tried, and a large one may lie lower there. Relaxations ran to 0.015 eV/Å, looser than the program's default, on 5 k-points with a Gaussian smearing of 0.25 eV. Each energy is a single point on 30 k-points, at a smearing of 0.15 eV, with a search for lower electronic states, extrapolated to no smearing. In those the program solves a few k-points and interpolates to the rest, which isn't its default, and the search's trials take a coarser mesh. The other cells' meshes are about as dense. The other methods are such single points on r²SCAN's lowest structures, scaled to their own volume of NiAl: PBEsol (360 eV, lengths × 0.9993) and RPBE (360 eV, lengths × 1.0186). Neighbours are an element's atoms up to 1.25 times as far as its nearest. A Bader charge is left out where the program warned that the basins are ill-defined. A segregation energy is a form's energy less that of the guest's lowest form in the perfect crystal, so a negative one means that the boundary binds it. Whether the guest would dissolve or precipitate isn't tested.", "known_errors": "In our tests on 6 cases in conducting compounds, twice the area moved the lowest segregation energy by 0.03 eV on average (3% of the mean size, and at most 0.05 eV), and the change in the work of separation by 0.02 eV on average (2% of the mean size, and at most 0.03 eV). Harder searches on other potentials found a form over 0.05 eV lower, in the bulk or at the boundary, in 1 of 20 random cases, and on the faces in 1 of 20. The wider cells were of NiAl, RuAl and TiN, the searches were in those, ZrN and TaN, and neither had a silicide or an antisite.", "lab_check": "Too few measurements could be compared to pass or fail our segregation energies in conducting compounds. Against the only one, a loosely measured free energy in NiAl, r²SCAN bound the guest too strongly, by 438% of the measured size.", "clean_boundary": {"method": "r²SCAN", "crystal": "CsCl type", "sigma": 9, "disorientation_deg": 38.94, "energy_J_m2": 1.198, "excess_volume_A": 0.5, "roomiest_hole_radius_A": 2.11, "roomiest_hole_radius_in_the_bulk_A": 1.6, "repeat_in_coincidence_cells": 1, "found_by": "A search of 5,180 trials on interatomic potentials, ranked by the learned PET-MAD, varied the grains' slide, the boundary's number of atoms and its repeat, at the crystal's composition. r²SCAN relaxed the lowest candidates, and this is the lowest of those that ended soundly, or the simplest that ties with it. Another form lies within 3% of its energy."}, "in_the_perfect_crystal": [{"form": "in place of Ni", "r²SCAN": {"site_without_the_guest": {"neighbours": "8 Al at a mean 2.48 Å and 6 Ni at a mean 2.86 Å", "Voronoi_volume_A3": 11.7}, "guest_to_neighbours_A": {"Al": [2.55, 2.55, 2.55, 2.55, 2.55, 2.55, 2.55, 2.55], "Ni": [2.95, 2.95, 2.95, 2.95, 2.95, 2.95]}, "guest_Voronoi_volume_A3": 12.8, "largest_move_of_the_host_A": 0.09, "guest_Bader_charge_e": -1.79}}], "at_the_boundary": [{"form": "in place of Ni, 1.3 Å from the plane", "such_places_per_nm2": 4.06, "r²SCAN": {"site_without_the_guest": {"neighbours": "7 Al at a mean 2.54 Å and 4 Ni at a mean 2.56 Å", "Voronoi_volume_A3": 12.0}, "guest_off_that_site_A": 0.38, "guest_to_neighbours_A": {"Ni": [2.27, 2.27, 2.54], "Al": [2.39, 2.54, 2.58, 2.64, 2.96]}, "guest_Voronoi_volume_A3": 13.5, "largest_move_of_the_host_A": 0.29, "segregation_energy_eV": -1.28}}, {"form": "in place of Ni, 2.1 Å from the plane", "such_places_per_nm2": 4.06, "r²SCAN": {"site_without_the_guest": {"neighbours": "7 Al at a mean 2.47 Å and 5 Ni at a mean 2.72 Å", "Voronoi_volume_A3": 11.8}, "guest_off_that_site_A": 0.65, "guest_to_neighbours_A": {"Ni": [2.19, 2.27], "Al": [2.36, 2.48, 2.49, 2.66, 2.84, 2.86]}, "guest_Voronoi_volume_A3": 13.3, "largest_move_of_the_host_A": 0.52, "guest_Bader_charge_e": -1.6, "segregation_energy_eV": -1.26}}, {"form": "in place of Ni, 1.4 Å from the plane (the tightest site)", "such_places_per_nm2": 4.06, "r²SCAN": {"site_without_the_guest": {"neighbours": "7 Al at a mean 2.55 Å and 5 Ni at a mean 2.57 Å", "Voronoi_volume_A3": 11.5}, "guest_to_neighbours_A": {"Ni": [2.15, 2.22, 2.56, 2.57], "Al": [2.52, 2.52, 2.67, 2.67, 2.68, 2.92, 2.99]}, "guest_Voronoi_volume_A3": 12.0, "largest_move_of_the_host_A": 0.26, "guest_Bader_charge_e": -1.44, "segregation_energy_eV": -1.13}}, {"form": "in place of Ni, 1.6 Å from the plane (the roomiest site)", "such_places_per_nm2": 4.06, "r²SCAN": {"site_without_the_guest": {"neighbours": "8 Al at a mean 2.54 Å and 5 Ni at a mean 2.81 Å", "Voronoi_volume_A3": 12.2}, "guest_off_that_site_A": 0.58, "guest_to_neighbours_A": {"Al": [2.33, 2.44, 2.68, 2.68, 2.69, 2.7], "Ni": [2.38, 2.38]}, "guest_Voronoi_volume_A3": 13.9, "largest_move_of_the_host_A": 0.31, "guest_Bader_charge_e": -1.64, "segregation_energy_eV": -0.98}}, {"form": "in place of Ni, 2.7 Å from the plane", "such_places_per_nm2": 4.06, "r²SCAN": {"site_without_the_guest": {"neighbours": "7 Al at a mean 2.46 Å and 5 Ni at a mean 2.71 Å", "Voronoi_volume_A3": 11.7}, "guest_off_that_site_A": 0.55, "guest_to_neighbours_A": {"Ni": [2.23, 2.32], "Al": [2.29, 2.54, 2.55, 2.74, 2.74, 2.75]}, "guest_Voronoi_volume_A3": 13.4, "largest_move_of_the_host_A": 0.41, "guest_Bader_charge_e": -1.6, "segregation_energy_eV": -0.92}}, {"form": "in place of Ni, 1.8 Å from the plane", "such_places_per_nm2": 4.06, "r²SCAN": {"site_without_the_guest": {"neighbours": "8 Al at a mean 2.53 Å and 4 Ni at a mean 2.68 Å", "Voronoi_volume_A3": 11.9}, "guest_off_that_site_A": 0.96, "guest_to_neighbours_A": {"Ni": [2.22, 2.23], "Al": [2.24, 2.39, 2.65, 2.75, 2.79]}, "guest_Voronoi_volume_A3": 13.0, "largest_move_of_the_host_A": 0.56, "guest_Bader_charge_e": -1.49, "segregation_energy_eV": -0.48}}], "lowest_form": {"segregation_energy_eV": {"r²SCAN": -1.28, "PBEsol": -1.06, "RPBE": -1.03}, "agreement": "The methods agree on the sign. In r²SCAN, PBEsol and RPBE the boundary binds the guest. They span 0.25 eV, or 20% of the largest."}, "cohesion": {"method": "The cell is parted at a weak cut, though not the weakest, by 13 Å of vacuum, with a dipole correction, and relaxed. The change in the work of separation is the guest's energy on the faces less that in its lowest form at the boundary (Rice and Wang's measure), so a positive one strengthens it and a negative one embrittles it. This is ideal brittle parting, with no plasticity, and it matters only as far as the guest gathers there. r²SCAN relaxed 4 of the potential's forms on the faces.", "lab_check": "Too few measurements could be compared to pass or fail our changes to cohesion in conducting compounds. r²SCAN had the right sign for 0 of 2 guests that mechanical tests find to strengthen NiAl's boundaries, or for 2 of 2 with the guest left where the cut finds it. No other compound was checked.", "with_the_guest_in_its_lowest_form_on_or_just_under_either_face": {"form": "1.2 Å beyond the outermost plane of a face that ends in Ni, with one Ni site left empty 2.5 Å away", "r²SCAN": {"site_without_the_guest": {"neighbours": "4 Al at a mean 2.38 Å and 3 Ni at a mean 2.57 Å"}, "guest_off_that_site_A": 2.55, "guest_to_neighbours_A": {"Ni": [2.17, 2.18], "Al": [2.34]}, "largest_move_of_the_host_A": 0.18, "guest_Bader_charge_e": -0.97, "change_in_work_function_eV": 0.31, "segregation_energy_eV": -4.81}, "change_in_work_of_separation_eV_per_guest": {"r²SCAN": -3.54, "PBEsol": -3.17, "RPBE": -3.16}, "at_this_coverage": {"r²SCAN": {"J_m2": -0.77, "percent_of_the_clean_work": -19.0}}, "agreement": "The methods agree on the sign. In r²SCAN, PBEsol and RPBE it lowers the work of this parting, which may not be the easiest. They span 0.38 eV, or 11% of the largest."}, "with_the_guest_left_where_that_cut_finds_it": {"form": "in place of Ni, 0.4 Å beyond the outermost plane of a face that ends in Ni", "r²SCAN": {"site_without_the_guest": {"neighbours": "4 Al at a mean 2.41 Å and 2 Ni at a mean 2.56 Å"}, "guest_off_that_site_A": 0.43, "guest_to_neighbours_A": {"Ni": [2.33, 2.33], "Al": [2.41, 2.5]}, "largest_move_of_the_host_A": 0.42, "guest_Bader_charge_e": -1.24, "change_in_work_function_eV": 0.02, "segregation_energy_eV": -4.69}, "change_in_work_of_separation_eV_per_guest": {"r²SCAN": -3.41, "PBEsol": -3.13, "RPBE": -2.94}, "at_this_coverage": {"r²SCAN": {"J_m2": -0.74, "percent_of_the_clean_work": -18.3}}, "agreement": "The methods agree on the sign. In r²SCAN, PBEsol and RPBE it lowers the work of this parting, which isn't the easiest. They span 0.47 eV, or 14% of the largest."}}, "structure": {"about": "The lowest form at the boundary, relaxed in r²SCAN, in Å, from the guest outwards. The boundary is normal to z.", "cell": [[6.075, 6.075, 0.0], [-6.075, 6.075, 0.0], [0.0, 0.0, 27.729]], "atoms": "S 0.00 0.00 0.00; Ni 0.30 -1.80 1.35; Ni 0.32 0.74 2.12; Al 0.34 -2.08 -1.12; Ni -1.69 1.89 0.03; Al -1.88 -0.41 1.66; Al -1.93 0.11 -1.70; Al 0.31 2.14 -1.52; Al 2.47 -0.39 1.60; Ni 2.31 1.92 0.03; Al 2.51 0.14 -1.69; Al 0.31 3.02 0.97; Al 0.30 -0.99 -3.61; Ni -3.75 0.27 -0.01; Al -1.74 -3.21 0.97; Ni -1.72 -2.00 -2.83; Al 0.30 -1.13 3.70; Al -1.71 2.21 2.70; Ni -1.72 2.42 -2.69; Al 2.34 -3.19 0.95; Ni 2.31 -1.98 -2.78; Al 2.31 2.20 2.68; Ni 0.29 -4.17 0.07; Ni 2.32 2.42 -2.69; Ni 4.31 0.27 -0.01; Al -3.74 -1.92 -1.02; Ni -1.73 -2.43 3.21; Ni -3.77 -1.83 1.42; Ni -1.72 0.23 4.11; Ni -1.72 0.35 -4.11; Ni -3.79 0.87 2.36; Al -3.78 2.03 -1.55; Al -1.75 4.15 -1.01; Al -1.69 -4.01 -1.54; Ni 0.30 -3.68 -2.79; Ni 2.33 -2.41 3.19; Al 0.30 1.82 -4.28; Al 0.30 -3.83 2.71; Ni 2.32 0.22 4.11; Ni 2.32 0.35 -4.12; Ni -1.69 4.24 1.42; Al 0.30 1.57 4.58; Ni 0.31 3.69 3.23; Ni 0.30 4.07 -2.91; Ni 4.40 0.86 2.39; Al -3.76 -1.00 -3.61; Al -3.76 -1.12 3.73; Al 4.35 -1.00 -3.60; Al 4.36 -1.12 3.73; Ni 0.30 -0.23 -5.90; Al -1.73 -1.66 -5.42; Ni 0.29 -3.02 -5.09; Al 0.29 5.75 1.47; Al -3.75 1.82 -4.30; Ni 0.30 -3.15 5.10; Al -5.79 0.08 -1.61; Ni 0.30 -0.45 6.05; Ni -1.69 2.91 5.09; Al 2.33 -1.66 -5.41; Al -1.73 -1.80 5.59; Ni -1.72 3.05 -5.04; Al -3.74 1.60 4.66; Ni 2.30 2.91 5.08; Al -1.73 -4.26 -4.30; Al 2.33 -1.80 5.58; Ni 2.32 3.04 -5.04; Al 4.34 1.59 4.66; Al -1.72 1.08 -6.42; Al -1.72 0.88 6.52; Al 2.32 1.08 -6.42; Al 2.32 0.88 6.51; Ni -3.75 -0.23 -5.91; Al 0.30 4.42 -5.44; Al 0.30 4.27 5.61; Ni 0.30 -5.74 -4.13; Ni -5.77 0.25 4.16; Ni -3.76 -0.45 6.09; Ni 0.30 2.43 -6.85; Ni 4.35 -0.23 -5.91; Ni 0.30 2.23 7.04; Ni 4.36 -0.46 6.10; Al 0.30 -2.27 -7.37; Al 0.30 -2.48 7.47; Ni -1.73 -3.64 -6.84; Ni -1.73 -0.94 -7.80; Ni 2.33 -3.64 -6.84; Al 0.30 -5.00 -6.43; Ni 2.33 -0.94 -7.80; Ni -1.73 -3.83 7.05; Ni -1.73 -1.17 7.98; Ni -3.75 2.24 7.05; Al 0.30 0.41 -8.29; Al 0.30 -5.18 6.54; Ni 2.33 -1.17 7.98; Al -1.72 3.79 -7.36; Al 0.30 0.23 8.45; Al -1.72 3.59 7.47; Al -3.75 -2.28 -7.35; Al 2.32 3.59 7.46; Al -3.75 0.42 -8.29; Ni -1.72 1.77 -8.79; Ni -1.72 1.60 8.83; Al -3.75 0.24 8.46; Ni 2.33 1.78 -8.79; Ni 2.32 1.60 8.83; Ni 0.30 5.13 -7.82; Al 4.35 0.41 -8.29; Ni 0.30 4.90 7.99; Al 4.35 0.24 8.46; Al 0.30 3.11 -9.25; Ni 0.30 -4.30 -8.79; Al -1.72 -2.96 -9.25; Ni 0.30 -1.60 -9.76; Ni 0.30 -4.47 8.84; Ni 0.30 -1.76 9.77; Al 0.30 2.85 9.56; Al 2.33 -2.96 -9.25; Al -1.73 -3.22 9.56; Al -1.72 -0.25 -10.16; Al 2.33 -3.22 9.56; Al 2.33 -0.24 -10.16; Al -1.72 -0.45 10.32; Ni -3.75 -1.60 -9.76; Al 2.33 -0.45 10.32; Ni -3.75 -1.76 9.77; Ni 0.30 1.04 -10.67; Ni 4.35 -1.60 -9.76; Ni -1.72 4.31 9.77; Ni 0.30 0.63 10.98; Ni -3.75 1.04 -10.67; Ni -1.72 2.23 11.15; Ni 4.35 1.04 -10.67; Al -1.72 2.50 -11.19; Ni 2.33 2.23 11.15; Ni -3.75 0.63 10.98; Al -5.77 -0.24 -10.17; Al 2.33 2.50 -11.19; Al 0.30 -3.57 -11.19; Al 0.30 5.63 10.32; Ni 0.30 -3.84 11.15; Ni 4.35 0.63 10.98; Ni -1.72 -2.17 -11.54; Ni 2.33 -2.17 -11.54; Ni 0.30 3.90 -11.54; Al 0.30 -1.47 12.26; Al 0.30 -1.02 -12.44; Ni -1.72 0.45 -12.46; Al 0.30 2.66 12.30; Ni 2.33 0.45 -12.45; Al -1.72 -3.41 12.30; Al -3.75 -1.47 12.26; Al -1.72 0.55 12.85; Al 2.33 -3.41 12.30; Al -3.75 -1.02 -12.44; Al 0.30 1.83 -12.91; Al 2.33 0.55 12.85; Al 4.35 -1.47 12.26; Al 4.35 -1.01 -12.44; Al -3.75 1.83 -12.92; Ni 0.30 -5.62 -12.46; Al -1.72 -4.25 -12.91; Al 0.30 -5.52 12.85; Ni -1.72 -1.63 13.82; Ni 2.33 -1.63 13.82; Ni -1.72 2.78 -13.84; Ni 0.30 -3.29 -13.84; Ni 2.33 2.78 -13.84; Ni 0.30 4.44 13.82"}, "run_times": ["relaxations with the learned potential PET-MAD, which propose the guest's sites, 3 runs (128 to 168 atoms): 87 to 247 s each on 16 vCPUs (AMD EPYC).", "r²SCAN relaxation, 15 runs (128 to 168 atoms): 86 to 289 s each on 8 vCPUs (AMD EPYC, Intel Xeon).", "r²SCAN single point, with a search for lower electronic states, in the DFT code, 10 runs (128 to 168 atoms): 30 to 68 s each on one H200.", "PBEsol stresses of the perfect crystal, for its lattice, in the DFT code (2 atoms): 5 s on 16 vCPUs (AMD EPYC).", "PBEsol single point, with a search for lower electronic states, in the DFT code, 2 runs (128 to 168 atoms): 20 to 29 s each on one H100.", "PBEsol single point, with a search for lower electronic states, in the DFT code (128 atoms): 56 s on 16 vCPUs (AMD EPYC).", "RPBE stresses of the perfect crystal, for its lattice, in the DFT code (2 atoms): 7 s on 16 vCPUs (AMD EPYC).", "RPBE single point, with a search for lower electronic states, in the DFT code, 4 runs (128 to 168 atoms): 19 to 26 s each on one H200.", "RPBE single point, with a search for lower electronic states, in the DFT code (128 atoms): 88 s on 16 vCPUs (AMD EPYC).", "r²SCAN single point, with a search for lower electronic states, in the DFT code (168 atoms): 582 s on 16 vCPUs (AMD EPYC).", "PBEsol single point, with a search for lower electronic states, in the DFT code, 4 runs (168 atoms): 19 to 27 s each on one H200.", "r²SCAN relaxation (168 atoms): 17 s on one H200.", "r²SCAN relaxation, 3 runs (168 atoms): 187 to 390 s each on 16 vCPUs (AMD EPYC, Intel Xeon).", "r²SCAN relaxation, 3 runs (168 atoms): 13 to 24 s each on one H100.", "r²SCAN single point, with a search for lower electronic states, in the DFT code, 2 runs (168 atoms): 72 to 75 s each on one H100.", "RPBE single point, with a search for lower electronic states, in the DFT code, 2 runs (168 atoms): 28 s each on one H100."]}